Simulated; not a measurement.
{"formula": "BaSrY4Cu2O10", "space_group": "Pmc2_1", "property": "relaxed structure and formation energy", "method": {"name": "r²SCAN", "program": "dft", "known_error": "On oxides and halides in our tests, it missed measured formation enthalpies by 0.07 eV per atom and volumes by 1% on average. Its competing phases and elements may have used any of our builds. Put on one zero, their energies agreed within 0.13 meV per atom in nine of ten, but about one magnetic run in fifty ended in another state."}, "notes": ["A learned potential took the relaxation's first steps, and DFT finished it. No distortion of lower symmetry was looked for, except any that an order of spins or orbitals brings, so the crystal may be unstable against one.", "The hull is built from a list of measured and predicted phases of these elements, in the same method. Most of those were relaxed by a learned potential and then loosely by DFT, which in a few left the potential's cell as it was.", "In our tests the cohesive energies of 22 transition metals missed by 0.4 eV per atom on average, and a compound carries its elements' errors in proportion.", "A label such as Y1 counts that element's sites, in the structure's order.", "Our list of phases has no other structure of this formula, so none was compared.", "The relaxed crystal is itself among the listed phases, one from the Materials Project.", "Its gap is called direct or indirect in the zone of the magnetic cell, which is twice as large as the crystal's primitive cell and folds its bands.", "r²SCAN can choose the wrong magnetic order, or give one to a crystal that really has none."], "caution": "Some of these results are doubtful; see the notes after them.", "structure": {"cell": {"a": 5.632, "b": 7.13, "c": 12.071}, "sites": [["Ba", "2a", 0, 0.1826, 0.0001], ["Sr", "2b", 0.5, 0.3296, 0.185], ["Y", "2a", 0, 0.3551, 0.6682], ["Y", "2a", 0, 0.3635, 0.3812], ["Y", "2b", 0.5, 0.1346, 0.8062], ["Y", "2b", 0.5, 0.1455, 0.5205], ["Cu", "2a", 0, 0.0334, 0.2544], ["Cu", "2b", 0.5, 0.4687, 0.9321], ["O", "2a", 0, 0.328, 0.193], ["O", "2b", 0.5, 0.1736, 0.9985], ["O", "4c", 0.2424, 0.0863, 0.6618], ["O", "4c", 0.2471, 0.1054, 0.3658], ["O", "4c", 0.2582, 0.4007, 0.8189], ["O", "4c", 0.2583, 0.4174, 0.5277]], "relaxed_in": "r²SCAN", "before_relaxation": {"source": "a calculated one from the Materials Project", "space_group": "Pmc2_1", "cell": {"a": 5.689, "b": 7.216, "c": 12.204}, "sites": [["Ba", "2a", 0, 0.1799, 0], ["Sr", "2b", 0.5, 0.3242, 0.185], ["Y", "2a", 0, 0.3553, 0.668], ["Y", "2a", 0, 0.363, 0.3808], ["Y", "2b", 0.5, 0.1365, 0.8065], ["Y", "2b", 0.5, 0.1457, 0.5204], ["Cu", "2a", 0, 0.032, 0.2552], ["Cu", "2b", 0.5, 0.4693, 0.9321], ["O", "2a", 0, 0.3294, 0.1934], ["O", "2b", 0.5, 0.1733, 0.9995], ["O", "4c", 0.2434, 0.0863, 0.6618], ["O", "4c", 0.2473, 0.1038, 0.3669], ["O", "4c", 0.2574, 0.4001, 0.8187], ["O", "4c", 0.2575, 0.4151, 0.5273]]}}, "values": {"formation_energy_eV_per_atom": -2.979, "energy_above_hull_meV_per_atom": 21, "cohesive_energy_eV_per_atom": 6.12, "band_gap_eV": 1.63, "gap_is_direct": true, "least_direct_gap_eV": 1.63, "density_g_per_cm3": 5.95, "volume_Å3_per_atom": 13.46, "magnetic_order": "antiferromagnetic", "kind_of_order_is_decided_in_this_method": true, "net_moment_μB_per_formula_unit": 0.0, "dimensions_of_bonding": 3, "is_polar": true, "nearest_neighbours_Å": {"Cu–O": 1.96, "Y–O": 2.28, "Sr–O": 2.51, "Ba–O": 2.55}, "neighbours": {"Ba": "11 O at 2.55 to 3.22 Å", "Sr": "9 O (1 at 2.51 and 8 at 2.82 to 3.06 Å) [2 more O at 3.31 Å]", "Y1, Y3 and Y4": "7 O at 2.28 to 2.37 Å and 1 Cu at 2.83 to 2.96 Å", "Y2": "7 O at 2.29 to 2.35 Å", "Cu1": "5 O (2 at 1.96, 2 at 2.00 and 1 at 2.23 Å) and 2 Y at 2.81 and 2.96 Å [CuO₅ square pyramid]", "Cu2": "5 O (2 at 1.96, 2 at 1.99 and 1 at 2.25 Å) and 2 Y at 2.83 and 2.95 Å [CuO₅ square pyramid]", "O1": "1 Cu at 2.23 Å, 2 Y at 2.28 and 2.29 Å, 1 Ba at 2.55 Å and 2 Sr at 2.82 Å", "O2": "1 Cu at 2.25 Å, 2 Y at 2.29 and 2.34 Å, 1 Sr at 2.51 Å and 2 Ba at 2.82 Å", "O3": "1 Cu at 1.96 Å, 3 Y (1 at 2.28, 1 at 2.29 and 1 at 2.35 Å) and 1 Ba at 3.06 Å", "O4, O5 and O6": "1 Cu at 1.96 to 2.00 Å, 3 Y at 2.28 to 2.37 Å, 1 Ba at 2.96 to 3.22 Å and 1 Sr at 2.86 to 3.06 Å"}, "shortest_distances_of_other_pairs_Å": {"Sr–Cu": 3.21, "Ba–Cu": 3.25, "Y–Y": 3.26, "Ba–Y": 3.54, "Sr–Y": 3.61, "Ba–Sr": 3.74}, "lowest_mixture_of_other_formulas": [{"formula": "BaY2CuO5", "space_group": "Pnma", "share_of_atoms": 0.5, "formation_energy_eV_per_atom": -2.987, "structure_is_from": "the Materials Project"}, {"formula": "Y2O3", "space_group": "Ia-3", "share_of_atoms": 0.278, "formation_energy_eV_per_atom": -3.871, "structure_is_from": "the Materials Project"}, {"formula": "SrCuO2", "space_group": "Cmcm", "share_of_atoms": 0.222, "formation_energy_eV_per_atom": -1.941, "structure_is_from": "the Materials Project"}], "energy_above_that_mixture_meV_per_atom": 21}, "notes_on_the_results": {"notes": ["Through its 11 O, Ba shares faces with 2 Sr, 6 Y and 3 Cu, edges with 3 Y and 1 Cu, and corners with 2 Ba, 4 Sr and 5 Y. Through its 9 O, Sr shares faces with 2 Ba, 4 Y and 1 Cu, edges with 4 Y and 3 Cu, and corners with 4 Ba, 2 Sr and 4 Y. Through its 7 O, each Y shares faces with 1 to 2 Ba, 0 to 2 Sr, 1 Y and 0 to 1 Cu, edges with 0 to 2 Ba, 0 to 2 Sr, 3 to 5 Y and 1 to 2 Cu, and corners with 0 to 2 Ba, 0 to 2 Sr, 0 to 4 Y and 0 to 5 Cu. Through its 5 O, Cu1 shares faces with 1 Ba and 1 Y, edges with 1 Ba, 2 Sr and 3 Y, and corners with 5 Y. Through its 5 O, Cu2 shares faces with 2 Ba, 1 Sr and 1 Y, edges with 1 Sr and 3 Y, and corners with 5 Y.", "The formation energy is relative to bcc Ba, fcc Sr (ferromagnetic in r²SCAN, unlike the real metal; the moments lower that metal by about 8 meV per Sr atom), hcp Y (ferromagnetic in r²SCAN, unlike the real metal; the moments lower that metal by about 40 meV per Y atom), fcc Cu and O₂ molecules.", "Without a U, the gap in r²SCAN of a compound with moments on an open d shell can be several times too narrow."]}, "run_times": {"relaxation_and_ground_state": ["The learned potential PET-MAD, first guess at the structure, which DFT may not use (36 atoms): 19 s on 4 vCPUs (AMD EPYC).", "r²SCAN single point, 28 runs (spin-polarised): from 17 s (36 atoms, 24 k-points, light settings) to 2.9 min (72 atoms, 48 k-points) on 16 vCPUs, summing to 19 min.", "r²SCAN single point (36 atoms, 24 k-points, light settings): 32 s on 4 vCPUs (Intel Xeon).", "r²SCAN relaxation (36 atoms, 40 k-points, spin-polarised, 6 steps): 75 s on 16 vCPUs (AMD EPYC).", "r²SCAN single point with band energies, 3 runs (72 atoms, 48 k-points, spin-polarised): from 3.5 min (bands at 23 k-points) to 5.8 min (bands at 55 k-points) on 16 vCPUs (AMD EPYC), summing to 13 min.", "Together these used 8.9 vCPU-hours."]}}